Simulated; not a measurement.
{"formula": "Cu2HgGeS4", "space_group": "Pmn2_1", "property": "point defect", "of": {"defect": "N on S's site", "site": ["S", "2a", 0, 0.7088, 0.6479]}, "method": {"name": "DD-RSH-CAM supercell at one k-point, with the atoms held where r²SCAN left them after a search in PBEsol, and corrected for its size", "program": "VASP 6.6.1, with our DFT code for the band gap and the permittivities, and pydefect 0.10.1 for the correction", "known_error": "Four deep acceptors' levels were 0.4 to 1.2 eV deeper than measured."}, "notes": ["Those differ slightly, which adds to the error of any difference between the runs, and can by itself fail a check.", "Only the nearest neighbours are listed, so longer bonds may be left out.", "The remaining notes are on the crystal's structure and ground state.", "r²SCAN puts Cu's and Ag's filled d levels too high, so such a compound's gap is typically 0.6 to 1.1 eV too narrow, and can close."], "caution": "Some of these results are doubtful; see the notes after them.", "values": {"host_band_gap_eV": 1.59, "stable_charges": [0, -1], "transition_levels": [{"charges": "0/-1", "above_valence_band_eV": 1.09, "below_conduction_band_eV": 0.5}]}, "structure": {"cell": {"a": 7.704, "b": 6.544, "c": 6.316}, "sites": [["Cu", "4b", 0.2495, 0.1698, 0], ["Hg", "2a", 0, 0.3448, 0.4947], ["Ge", "2a", 0, 0.6776, 0.0033], ["S", "2a", 0, 0.3432, 0.091], ["S", "2a", 0, 0.7088, 0.6479], ["S", "4b", 0.2297, 0.8446, 0.1382]], "relaxed_in": "r²SCAN", "starting_structure": "a calculated one from the Materials Project"}, "ground_state": {"method": "r²SCAN", "program": "our DFT code", "energy_above_hull_meV_per_atom": 1, "magnetic_order": "none"}, "notes_on_the_results": {"notes": ["Charges from +1 to −1 were calculated, in a supercell of 64 atoms whose images lie 11.9 Å apart. There, at one mean-value k-point, away from Γ, VASP relaxed ten defect structures with PBEsol, and then, with r²SCAN, the best at each charge that the defect held. A relaxation stops, often at its first step in the second functional, once it is predicted to gain under 4 meV more in the first or 8 meV in the second, and that gain is counted. One that runs out of steps may have up to 50 meV left. The size correction (after Kumagai and Oba) uses a static permittivity of 11.6 to 15.2 by axis, from our DFT code's perturbation theory with r²SCAN. That functional gives this crystal a direct gap of only 0.36 eV, so the permittivity is a rough one, from a coarse k-mesh that avoids the points of high symmetry. Of three sites it is on the one that is lowest at a charge of −1, by 0.01 and 0.02 eV in PBEsol. Its other charges were started only there, and on another site its levels may differ.", "VASP then ran DD-RSH-CAM on two of the defect's structures and on the perfect cell, with the atoms held. Those are the states that were stable in r²SCAN or might become so, and the hybrid hasn't tested any other charge. The valence-band top is the perfect cell's highest level, moved by r²SCAN's step from its k-point to the true top, and the gap of 1.6 eV is DD-RSH-CAM's by our DFT code. These values leave out spin–orbit coupling, which narrows the ground state's gap by 0.02 eV. DD-RSH-CAM's share of exact exchange falls from 100% at short range to 10% at long range, which is the inverse of the crystal's electronic permittivity, and is half way between at 0.4 Å. In our tests DD-RSH-CAM gives Cu₂O its measured gap, but makes those of CuCl, CuBr and CuI 0.5 to 0.8 eV too wide.", "As the Fermi level rises through the gap, the defect's charge goes from 0 to −1. (0/−1) lies 1.09 eV above the valence-band top and 0.50 eV below the conduction-band bottom. No positive state was found to be stable in the gap.", "Counting from the valence-band top, the study from r²SCAN's energies, in HSE06's gap of 1.2 eV, has (0/−1) at 0.06 eV. That puts (0/−1) 1.13 eV below HSE06's conduction-band bottom.", "At a charge of −1, it has 1 Ge at 1.83 Å, 2 Cu at 1.99 Å and 1 Hg at 2.22 Å, where S had 1 Ge at 2.25 Å, 2 Cu at 2.29 Å and 1 Hg at 2.57 Å. At a charge of 0, with one unpaired electron and 87% of the atoms' spin on one Cu, it has 1 Ge at 1.84 Å, 2 Cu at 1.98 Å and 1 Hg at 2.23 Å, where S had 1 Ge at 2.25 Å, 2 Cu at 2.29 Å and 1 Hg at 2.57 Å.", "At a charge of 0, DD-RSH-CAM leaves a force of 1.3 eV/Å, net of any in the perfect cell, on an atom, so that state might gain up to some tenths of an eV by relaxing.", "Another form of this crystal is 2 meV per atom lower, so this one may be unstable to a distortion that this supercell can't hold."]}, "run_times": {"this_property": ["Our DFT code, r²SCAN DFPT permittivity and Born charges with their ground state (16 atoms, 120 k-points, further k-points of its own for the field's response): 2.3 min on 16 vCPUs (AMD EPYC).", "Our DFT code, RPA@r²SCAN dielectric matrix at one q-point with its ground state (16 atoms, 2 k-points, 1,328 empty bands, 150 eV screening cutoff): 35 s on 16 vCPUs (AMD EPYC).", "Our DFT code, DD-RSH-CAM single point (16 atoms, 54 k-points): 4.4 min on 16 vCPUs (AMD EPYC).", "Our DFT code, DD-RSH-CAM's screened stand-in single point with band energies (16 atoms, 54 k-points, bands at 1 k-point): 3.9 min on 16 vCPUs (AMD EPYC).", "Our DFT code, r²SCAN single point (16 atoms, 36 k-points): 14 s on 4 vCPUs (AMD EPYC).", "Our DFT code, HSE06 single point with band energies (16 atoms, 54 k-points, bands at 1 k-point): 3.7 min on 16 vCPUs (AMD EPYC).", "Our DFT code, r²SCAN single point with band energies (16 atoms, 64 k-points, bands at 4 k-points): 24 s on 4 vCPUs (AMD EPYC).", "Our DFT code, r²SCAN DFPT permittivity and Born charges with their ground state (16 atoms, 36 k-points): 5.1 min on 16 vCPUs (AMD EPYC).", "Our DFT code, r²SCAN DFPT Γ-point phonons with their ground state (16 atoms, 36 k-points): 39 min on 16 vCPUs (AMD EPYC).", "pydefect, finite-size charge corrections, 10 runs: 2 to 3 s each on 4 vCPUs, summing to 23 s.", "Its runs, timed or not, include those on the perfect crystal, and the semilocal search for the defect's structures."]}}